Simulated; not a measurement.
{"formula": "CuSn(BO3)2", "space_group": "P-1", "property": "magnetic ground state among collinear orders", "method": {"name": "r²SCAN", "program": "dft", "known_error": "On insulators without a U in our tests, it told rightly whether a magnet has a net moment or is an antiferromagnet in 124 of 135, missed measured ordered moments by 0.4 μB on average, and gave an order to 9 of 22 that really have none. Its competing phases and elements may have used any of our builds. Put on one zero, their energies agreed within 0.13 meV per atom in nine of ten, but about one magnetic run in fifty ended in another state."}, "notes": ["The moments are spins alone, and a site's is that within a sphere whose radius is about 0.4 of its atom's shortest bond.", "A label such as O2 counts that element's sites, in the structure's order.", "The values with spin–orbit coupling rest on a further run, with no atom moved and the spins started along c. All the others leave it out."], "caution": "Some of these results are doubtful; see the notes after them.", "values": {"magnetic_order": "antiferromagnetic", "kind_of_order_is_decided_in_this_method": false, "net_moment_μB_per_formula_unit": 0.0, "site_moments_μB": {"Cu": [0.73, -0.73], "O2": [0.04, -0.04], "O1": [0.04, -0.04]}, "with_spin_orbit": {"sizes_of_spin_moments_μB": {"Cu": 0.73}}, "without_it_on_the_same_k_points": {"sizes_of_spin_moments_μB": {"Cu": 0.73}}, "list_of_orders_from_another_structure_or_filling": [{"order": "spins opposed in 2/3 of the Cu–Cu pairs at 4.72 Å, 1/3 at 5.66 Å and all at 7.37 Å", "energy_meV_per_magnetic_atom": -71}, {"order": "spins opposed in 2/3 of the Cu–Cu pairs at 4.72 Å, 1/3 at 5.66 Å and 2/3 at 7.37 Å", "energy_meV_per_magnetic_atom": -71}, {"order": "spins opposed in 2/3 of the Cu–Cu pairs at 4.72 Å, 2/3 at 5.66 Å and none at 7.37 Å", "energy_meV_per_magnetic_atom": -70}, {"order": "the ground state's order (spins opposed in 2/3 of the Cu–Cu pairs at 4.72 Å, 2/3 at 5.66 Å and 1/3 at 7.37 Å)", "energy_meV_per_magnetic_atom": -70}, {"order": "parallel spins", "energy_meV_per_magnetic_atom": 0}]}, "structure": {"cell": {"a": 4.659, "b": 4.695, "c": 5.507, "alpha": 88.97, "beta": 67.45, "gamma": 62.45}, "sites": [["Cu", "1a", 0, 0, 0], ["Sn", "1g", 0, 0.5, 0.5], ["B", "2i", 0.4773, 0.776, 0.2542], ["O", "2i", 0.1989, 0.0621, 0.246], ["O", "2i", 0.2225, 0.2276, 0.7488], ["O", "2i", 0.459, 0.4952, 0.2687]], "relaxed_in": "r²SCAN", "starting_structure": "a calculated one from the Open Quantum Materials Database"}, "ground_state": {"method": "r²SCAN", "program": "dft", "energy_above_hull_meV_per_atom": 47}, "notes_on_the_results": {"notes": ["By their coarse meshes of k-points, the list's energies can be several meV off.", "The crystal's relaxation began in space group R-3 with 10 atoms in the primitive cell, and didn't keep that symmetry.", "The magnetic order is undecided, since the lowest states are too close to rank with confidence. One of them has a net moment of 1.0 μB per formula unit, and the values are for another. Spins are opposed in half of the Cu–Cu pairs at 4.66 Å and in all at 4.69 Å.", "This is the lowest state found from ten collinear starts. The list's distances and energies, per Cu, are from rougher runs with fewer k-points, on the structure to which parallel spins first relaxed. With the two compared states relaxed and with the full k-points, this state lies 0.4 meV per Cu below parallel spins. The order that is lowest in the list ends 1.6 meV per Cu above this one. The list leaves out further states, from −70 up. In the list, the state at 0 is a metal.", "The starting structure's symmetry leaves electrons in a partly filled degenerate level, which this order's lower symmetry splits. Parallel spins weren't found with the same distortion, so the small difference between the two may hold more than a coupling of the spins.", "The list is from before parallel spins gained 314 meV per Cu, so its differences hold much of that gain, and aren't couplings of the spins.", "Without a U, the gap in r²SCAN of a compound with moments on an open d shell can be several times too narrow."]}}